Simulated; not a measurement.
{"formula": "GaAs", "crystal": "GaAs", "space_group": "F-43m", "property": "how much a point defect lowers the lattice thermal conductivity", "of": {"defect": "Se on As's site", "site": "4c (0.25, 0.25, 0.25)", "charge": 1, "unpaired_electrons": 0, "guest's_distance_from_that_site_in_r²SCAN_Å": 0.0, "masses_amu": {"Se": 79.0, "As": 74.9}, "1e20_per_cm3_as_percent_of_the_atoms": 0.23}, "series": ["Defects on As's site in GaAs, at a charge of +1, as scatterers of heat", "Se on As's site in GaAs, at each charge, as a scatterer of heat", "Se on As's site in different crystals, at a charge of +1, as a scatterer of heat"], "method": {"programs": "VASP 6.6.1 for the forces, phono3py 4.13 for three-phonon scattering and the Boltzmann equation, FourPhonon 1.3 for four-phonon scattering, and our own scripts for the sum over the three lowest branches, isotope scattering (by Tamura's formula), relaxations, force constants and T-matrix", "steps": ["The defect's spin and starting structure were taken from a separate search of ours in VASP, among several structures. By that search's energies in r²SCAN, set against HSE06's band edges, this is its stable charge for Fermi levels from 0 to 1.35 eV above the valence-band top, in a gap of 1.36 eV.", "It was relaxed in r²SCAN in supercells of 64 and 216 sites, and from r²SCAN's structure in HSE06 and in PBEsol in 64, each at that method's own lattice constants, in a uniform background charge. Since one k-point can distort a defect in the small supercell, r²SCAN relaxed it there with 4 symmetric ones, and the force that one alone then leaves was taken out of the other two methods' relaxations. Its distances and stretching constants are given for the large supercell in r²SCAN, and for the small one in the other two.", "In each of those, force constants were calculated for the guest and its first neighbours, and for any far-moved or spin-bearing atoms and their neighbours, by moves of ±0.02 Å, with symmetry used for equivalent atoms. In r²SCAN's small supercell that was done for the nearest 17 atoms, out to about the second neighbours, and every method takes the outer ones' part from there. HSE06 and PBEsol take the change from the small supercell to the large one from r²SCAN. Further out, to about 11 Å, the change in the force constants comes from the defect's strain and the pure crystal's third-order constants.", "Each phonon's rate of scattering is the T-matrix's, which holds to all orders for one defect in an endless crystal (after Mingo and others, 2010). It's averaged over the defect's orientations, multiplied by the concentration, and added to the phonon's other rates. A rate that is given for a frequency is a weighted mean over the phonons within about 12% of it, each scaled to it as the fourth power (or within about 20% and as the square, for the pure crystal's). So near a sharp resonance it can be far from the rate at that very frequency. Mass and bonds interfere, so their separate parts don't add up to the whole. A resonance here is a frequency at which one scattering channel's phase shift rises through an odd multiple of π/2, where that channel scatters as strongly as it can. It may be sharp or very broad, and is counted only if the shift goes on by at least 0.1π before it falls back. The shifts are found with the crystal's spectrum smoothed over about 0.2% of its highest frequency, so a resonance that needs a sharper feature of that spectrum, such as a flat band's edge, isn't counted. In 200 tests on coarser grids of frequencies and wavevectors, 96% gave the same result within 3%. In the others the lowest resonance moved by up to 60%, or was found on only one grid.", "The pure crystal was relaxed in each method, at 0 K and with no thermal expansion. HSE06's was relaxed in r²SCAN with the hybrid's change in the forces and stress added, as found in a supercell of 64 atoms.", "Its harmonic force constants come from moving each atom by ±0.02 Å, in r²SCAN in a supercell of 216 atoms. HSE06's and PBEsol's are those, plus the method's own difference from r²SCAN in 64 atoms. Each supercell has one k-point, away from Γ, and a cutoff of 420 eV. The host's Ga has its d shell in the PAW core. The dipoles' long-range part has VASP's Born charges in PBEsol, and the electronic permittivity in r²SCAN from our DFT code. It's multiplied by 1.01 in HSE06 and 0.88 in PBEsol, as fitted to their distant force constants.", "Its third- and fourth-order constants were fitted to the forces in small, randomly shaken supercells, in r²SCAN and in PBEsol. HSE06 has no fit of its own. It takes r²SCAN's, with the third order multiplied by 1.03, the ratio of the two methods' cubic forces in one shaken supercell.", "The conductivity is the lattice's alone, with three-phonon, four-phonon and natural isotope scattering, and is a mean over directions unless one is named. Relaxation times were summed over a mesh of 29,791 wavevectors, except in the three lowest branches, which our own script summed over 6,000 distinct ones that crowd towards Γ. There the three- and four-phonon rates are interpolated, with the three-phonon ones near Γ calculated on meshes two and four times as fine. For longer waves than were calculated, both are taken to fall as the square of the frequency. What the full solution of the Boltzmann equation adds to the relaxation times' result was taken from a mesh of 9,261 wavevectors, and the tunnelling between branches was added."], "known_error": "This method missed our pass mark against measurements at 300 K. For 11 impurities that give few free carriers, r²SCAN's added thermal resistivity is typically off by a factor of 1.6, either way, where the mark was 1.5. The worst three are off by 2.5 to 3, and the conductivity itself typically by 22%. Of 21 pairs of their samples that differ clearly, 15 are in the right order. A twelfth impurity gave no result. It's much worse for dopants that give free carriers. For five in Si, 3C-SiC and GaN, the measured added resistivity is typically four times r²SCAN's, and can be far more, probably because the carriers' own scattering is left out. So these values aren't those of a crystal with that many free carriers. The change in the force constants is cut off beyond the nearest atoms, in every method alike. Against r²SCAN's own forces for a frozen sound wave, on ten dopants, that put the bonds' part of the scattering off by about 10% in the middle of the acoustic band, and by a typical factor of 1.5 (2.7 at worst) at the lowest frequencies tested, either way. Against published calculations of 12 defects, r²SCAN's added resistivity is within 40% for nine. For three shallow dopants it's about two to four times smaller than theirs, which we haven't explained."}, "results": {"r²SCAN": {"mean_conductivity_at_300_K_without_free_carriers_W_per_m_K": {"pure": 43.2, "1e17 per cm³": 43.2, "1e18 per cm³": 43.1, "1e19 per cm³": 42.6, "1e20 per cm³": 38.9, "1e21 per cm³": 25.1}, "defects_per_cm3_that_lower_it_by": {"a tenth": 1e+20, "half": "over 1e21"}, "with_1e20_defects_per_cm3": {"fall_at_300_K_percent": 9.9, "added_thermal_resistivity_at_300_K_m_K_per_kW": 2.5, "conductivity_at_300_K_with_part_of_the_scattering_W_per_m_K": {"the change of mass alone": 43.1, "the change of the bonds alone": 39.0}, "other_conductivities_W_per_m_K": {"at 200 K": {"pure": 70.5, "with_defects": 60.4}, "at 400 K": {"pure": 30.7, "with_defects": 28.5}, "at 600 K": {"pure": 19.0, "with_defects": 18.2}, "with boundaries that limit free paths to 20 nm, at 300 K": {"pure": 7.19, "with_defects": 6.69}, "with boundaries that limit free paths to 100 nm, at 300 K": {"pure": 16.6, "with_defects": 14.9}, "with boundaries that limit free paths to 1000 nm, at 300 K": {"pure": 31.2, "with_defects": 27.7}}, "below_which_half_of_the_heat_is_carried_by_relaxation_times_at_300_K": {"frequency_THz": {"pure": 1.8}, "free_path_nm": {"pure": 190}}, "mean_scattering_rates_of_phonons_at_300_K_per_ns": {"0.5 THz": {"by_the_defects": 0.0025, "by_their_mass_alone": 3.7e-05, "by_their_bonds_alone": 0.0024, "in_the_pure_crystal": 2.2}, "1 THz": {"by_the_defects": 0.055, "by_their_mass_alone": 0.0007, "by_their_bonds_alone": 0.053, "in_the_pure_crystal": 4.8}, "1.5 THz": {"by_the_defects": 0.64, "by_their_mass_alone": 0.0052, "by_their_bonds_alone": 0.62, "in_the_pure_crystal": 9.0}, "2 THz": {"by_the_defects": 4.8, "by_their_mass_alone": 0.038, "by_their_bonds_alone": 4.6, "in_the_pure_crystal": 30}, "3 THz": {"by_the_defects": 5.6, "by_their_mass_alone": 0.063, "by_their_bonds_alone": 5.5, "in_the_pure_crystal": 49}, "4 THz": {"by_the_defects": 4.7, "by_their_mass_alone": 0.024, "by_their_bonds_alone": 4.0, "in_the_pure_crystal": 85}}}, "lowest_resonance": "none up to 4.7 THz, below which over 90% of the pure crystal's heat is carried", "the_guest's_neighbours": [{"to": "4 Ga", "distance_Å": 2.57, "stretching_constant_eV_per_Å2": 2.7}], "As's_neighbours_in_the_pure_crystal": [{"to": "4 Ga", "distance_Å": 2.46, "stretching_constant_eV_per_Å2": 5.9}], "principal_stiffnesses_against_moving_that_atom_alone_eV_per_Å2": {"Se": [7.5, 7.5, 7.5], "As in the pure crystal": [11.4, 11.4, 11.4]}}, "HSE06": {"mean_conductivity_at_300_K_without_free_carriers_W_per_m_K": {"pure": 46.9, "1e17 per cm³": 46.9, "1e18 per cm³": 46.9, "1e19 per cm³": 46.3, "1e20 per cm³": 42.0, "1e21 per cm³": 26.7}, "defects_per_cm3_that_lower_it_by": {"a tenth": 9.4e+19, "half": "over 1e21"}, "with_1e20_defects_per_cm3": {"fall_at_300_K_percent": 11, "added_thermal_resistivity_at_300_K_m_K_per_kW": 2.5, "conductivity_at_300_K_with_part_of_the_scattering_W_per_m_K": {"the change of mass alone": 46.9, "the change of the bonds alone": 42.1}, "other_conductivities_W_per_m_K": {"at 200 K": {"pure": 76.5, "with_defects": 64.9}, "at 400 K": {"pure": 33.4, "with_defects": 30.8}, "at 600 K": {"pure": 20.8, "with_defects": 19.7}, "with boundaries that limit free paths to 20 nm, at 300 K": {"pure": 7.42, "with_defects": 6.87}, "with boundaries that limit free paths to 100 nm, at 300 K": {"pure": 17.3, "with_defects": 15.5}, "with boundaries that limit free paths to 1000 nm, at 300 K": {"pure": 33.3, "with_defects": 29.3}}, "below_which_half_of_the_heat_is_carried_by_relaxation_times_at_300_K": {"frequency_THz": {"pure": 1.8}, "free_path_nm": {"pure": 220}}, "mean_scattering_rates_of_phonons_at_300_K_per_ns": {"0.5 THz": {"by_the_defects": 0.0023, "by_their_mass_alone": 3.5e-05, "by_their_bonds_alone": 0.0023, "in_the_pure_crystal": 1.9}, "1 THz": {"by_the_defects": 0.051, "by_their_mass_alone": 0.00066, "by_their_bonds_alone": 0.049, "in_the_pure_crystal": 4.4}, "1.5 THz": {"by_the_defects": 0.56, "by_their_mass_alone": 0.0048, "by_their_bonds_alone": 0.54, "in_the_pure_crystal": 7.9}, "2 THz": {"by_the_defects": 4.5, "by_their_mass_alone": 0.035, "by_their_bonds_alone": 4.4, "in_the_pure_crystal": 27}, "3 THz": {"by_the_defects": 6.5, "by_their_mass_alone": 0.067, "by_their_bonds_alone": 6.5, "in_the_pure_crystal": 50}, "4 THz": {"by_the_defects": 4.8, "by_their_mass_alone": 0.022, "by_their_bonds_alone": 4.2, "in_the_pure_crystal": 70}}}, "lowest_resonance": "none up to 4.8 THz, below which over 90% of the pure crystal's heat is carried", "the_guest's_neighbours": [{"to": "4 Ga", "distance_Å": 2.56, "stretching_constant_eV_per_Å2": 2.8}], "As's_neighbours_in_the_pure_crystal": [{"to": "4 Ga", "distance_Å": 2.45, "stretching_constant_eV_per_Å2": 6.1}], "principal_stiffnesses_against_moving_that_atom_alone_eV_per_Å2": {"Se": [7.7, 7.7, 7.7], "As in the pure crystal": [11.9, 11.9, 11.9]}}, "PBEsol": {"mean_conductivity_at_300_K_without_free_carriers_W_per_m_K": {"pure": 36.9, "1e17 per cm³": 36.9, "1e18 per cm³": 36.9, "1e19 per cm³": 36.5, "1e20 per cm³": 33.7, "1e21 per cm³": 22.9}, "defects_per_cm3_that_lower_it_by": {"a tenth": 1.2e+20, "half": "over 1e21"}, "with_1e20_defects_per_cm3": {"fall_at_300_K_percent": 8.7, "added_thermal_resistivity_at_300_K_m_K_per_kW": 2.6, "conductivity_at_300_K_with_part_of_the_scattering_W_per_m_K": {"the change of mass alone": 36.9, "the change of the bonds alone": 33.8}, "other_conductivities_W_per_m_K": {"at 200 K": {"pure": 61.0, "with_defects": 53.1}, "at 400 K": {"pure": 26.2, "with_defects": 24.5}, "at 600 K": {"pure": 16.1, "with_defects": 15.4}, "with boundaries that limit free paths to 20 nm, at 300 K": {"pure": 6.14, "with_defects": 5.78}, "with boundaries that limit free paths to 100 nm, at 300 K": {"pure": 13.6, "with_defects": 12.5}, "with boundaries that limit free paths to 1000 nm, at 300 K": {"pure": 25.8, "with_defects": 23.3}}, "below_which_half_of_the_heat_is_carried_by_relaxation_times_at_300_K": {"frequency_THz": {"pure": 1.6}, "free_path_nm": {"pure": 250}}, "mean_scattering_rates_of_phonons_at_300_K_per_ns": {"0.5 THz": {"by_the_defects": 0.0031, "by_their_mass_alone": 4.6e-05, "by_their_bonds_alone": 0.003, "in_the_pure_crystal": 1.9}, "1 THz": {"by_the_defects": 0.073, "by_their_mass_alone": 0.00092, "by_their_bonds_alone": 0.071, "in_the_pure_crystal": 5.0}, "1.5 THz": {"by_the_defects": 1.2, "by_their_mass_alone": 0.0085, "by_their_bonds_alone": 1.1, "in_the_pure_crystal": 11}, "2 THz": {"by_the_defects": 6.2, "by_their_mass_alone": 0.059, "by_their_bonds_alone": 6.1, "in_the_pure_crystal": 44}, "3 THz": {"by_the_defects": 3.3, "by_their_mass_alone": 0.069, "by_their_bonds_alone": 3.3, "in_the_pure_crystal": 70}, "4 THz": {"by_the_defects": 6.2, "by_their_mass_alone": 0.03, "by_their_bonds_alone": 5.2, "in_the_pure_crystal": 130}}}, "lowest_resonance": "none up to 4.3 THz, below which over 90% of the pure crystal's heat is carried", "the_guest's_neighbours": [{"to": "4 Ga", "distance_Å": 2.56, "stretching_constant_eV_per_Å2": 3.0}], "As's_neighbours_in_the_pure_crystal": [{"to": "4 Ga", "distance_Å": 2.46, "stretching_constant_eV_per_Å2": 5.9}], "principal_stiffnesses_against_moving_that_atom_alone_eV_per_Å2": {"Se": [7.2, 7.2, 7.2], "As in the pure crystal": [10.9, 10.9, 10.9]}}}, "agreement": "At 300 K, 1e20 of these defects per cm³ lower the mean conductivity by 9.9% in r²SCAN, 11% in HSE06 and 8.7% in PBEsol. So the methods agree closely on the added resistivity, whose largest value is 1.03 times the smallest. Beside that of the As that it replaces, the guest's mean stiffness is 35% lower in r²SCAN, 35% lower in HSE06 and 34% lower in PBEsol. In every method the change of the bonds alone scatters more than that of mass. None of them has a resonance in the range that was searched.", "structure": {"host": {"cell_in_Å": {"r²SCAN": {"a": 5.672}, "HSE06": {"a": 5.667}, "PBEsol": {"a": 5.683}}, "sites_in_r²SCAN": [["Ga", "4a", 0.0, 0.0, 0.0], ["As", "4c", 0.25, 0.25, 0.25]], "starting_structure": "a measured one from the Crystallography Open Database"}, "the_guest's_place_in_r²SCAN_as_fractions_of_the_cell": [0.25, 0.25, 0.25], "nearby_atoms_in_r²SCAN_in_Å_from_the_guest_with_x_along_a_and_y_in_the_plane_of_a_and_b": [["Se", 0.0, 0.0, 0.0], ["Ga", 1.48, 1.48, -1.48], ["Ga", -1.48, -1.48, -1.48], ["Ga", 1.48, -1.48, 1.48], ["Ga", -1.48, 1.48, 1.48], ["As", 2.84, 2.84, 0.02], ["As", -2.84, -2.84, 0.02], ["As", -2.84, 0.01, -2.84], ["As", -0.02, 2.84, -2.84], ["As", 2.84, 0.01, 2.84], ["As", -0.02, -2.84, 2.84], ["As", 2.84, -2.84, -0.01], ["As", 0.01, -2.84, -2.84], ["As", 2.84, -0.02, -2.84], ["As", -2.84, 2.84, -0.01], ["As", -2.84, -0.02, 2.84], ["As", 0.01, 2.84, 2.84]]}, "notes": {"on all the methods": ["These values are for this defect alone, spread at random, with no clusters or precipitates. The higher concentrations may be far more than the crystal can dissolve.", "A charged defect comes with free carriers or with other defects that balance its charge, and their own scattering is left out, as is any heat that carriers conduct. For a shallow dopant, the free carriers can scatter more than the dopant does.", "The charge's pull on the ions is included only within the supercell. In 16 tests in r²SCAN, carrying it on to 11 Å by Coulomb's law typically raised the added resistivity by about 10% (from −4 to +21%), so it's probably a little low here, unless other charges screen that pull. The rates at the lowest frequencies typically rose by half, and at most nearly threefold, while some others fell. In 56 more tests it moved the lowest resonance by over 10% in about a tenth, and at most by a factor of two.", "Spin–orbit coupling is left out.", "In r²SCAN, the added resistivity at 1e20 per cm³ changes by 0.84% without the finest mesh of wavevectors, by relaxation times, and by 2.6% if the second neighbours' own force constants come from the strain alone.", "The pure crystal's own force constants and scattering rates were calculated once beforehand, in 113 core-hours, which the runs below leave out.", "VASP prints its BRMIX warning once in a charged cell's first, rough run, since that starts from neutral atoms' density. That one is harmless."]}, "run_times": ["r²SCAN relaxation in VASP, 2 runs (64 to 216 atoms): 216 to 541 s each on 32 vCPUs (AMD EPYC).", "r²SCAN relaxation in VASP (64 atoms): 56 s on 16 vCPUs (AMD EPYC).", "r²SCAN force constants in VASP (64 atoms): 675 s on 16 vCPUs (Intel Xeon).", "the change in the force constants, and the supercell's stability, 4 runs: 2 s each on 4 vCPUs (AMD EPYC, Intel Xeon).", "r²SCAN force constants in VASP, 2 runs (216 atoms): 1,010 to 1,902 s each on 32 vCPUs (AMD EPYC).", "the T-matrix, and the Boltzmann equation in phono3py, 3 runs: 290 to 402 s each on 16 vCPUs (AMD EPYC, Intel Xeon).", "the scattering's phase shifts, for any resonances, 3 runs: 83 to 93 s each on 16 vCPUs (Intel Xeon).", "HSE06 relaxation in VASP (64 atoms): 380 s on 16 vCPUs (AMD EPYC).", "HSE06 force constants in VASP (64 atoms): 1,253 s on 16 vCPUs (AMD EPYC).", "PBEsol relaxation in VASP (64 atoms): 60 s on 16 vCPUs (AMD EPYC).", "PBEsol force constants in VASP (64 atoms): 170 s on 16 vCPUs (AMD EPYC)."]}